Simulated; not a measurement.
{"film": "amorphous In–Si oxide (In:Si = 5:1)", "defect": "a proton", "series": "Protons in whole cells of amorphous oxides, from film to film", "method": "Plane-wave PAW DFT in our DFT code, at the one k-point (¼, ¼, ¼) and at the film's own fixed lattice. r²SCAN found the structures, with the middle of a smooth cutoff at 330 eV in the searches and then at 540 eV. HSE06, DD-PBE0 and HISS are single points at those structures, at 510 eV. DD-PBE0 has 1/ε∞ = 0.274 of exact exchange, by the film's calculated ε∞, and HISS is a double range-separated hybrid. An even number of electrons was relaxed without spin, and then tested for a lower magnetic state in r²SCAN, but not in the hybrids. \"HSE06, relaxed\" has each structure converged again in HSE06. The search alone was at the k-point (½, ½, ½). A site is named by the metals about its O in the perfect film. The proton was relaxed from three starts on every O, and from more on the lower ones, with no anneal of the film. The hydride was relaxed in holes throughout the cell, and again about the lowest. A minimum or a hop wasn't kept if its atoms that move over 0.5 Å are 20 or more, and form a chain across the cell, and so join their own images. A glass can relax for good when it's disturbed. So at low or limiting minima the defect was undone and the film relaxed, and any gain of over 0.05 eV was added back there, and at each minimum that is nearer to that film than to the first. That test can miss a gain, so a low site may still owe some of its depth to one. It can also find a gain that a form hadn't taken, which puts that form too high. At −1, H was also searched throughout the cell as a hydroxyl beside two electrons that metals trap, mostly by drawing two metals together as the O between them made way, or by making room for a lone pair on any Sn, Sb or Ge. That search was at (¼, ¼, ¼), and passed over any form whose undoing left the glass itself lower. Each such form has its own correction for images. It had no hops, so how fast it arises is unknown. Hops between those minima were then tried in rounds, the likeliest to carry the flow first, by nudged elastic bands or from guessed saddles, and each saddle was converged and relaxed down both sides. It gets the lesser of their gains, and lies no lower than either. A converged elastic band also joins its own ends, at its top, and a low one that failed to was run longer, with twice the images. A band can step over a narrow saddle or a gain, or pass through a minimum or a hop that spans the cell, and so may join its ends too low. The search paired only minima whose O lie within 3.5 Å in the perfect film, and tried at most two hops between two O. But the film can shift two O together, so a last stage also allowed pairs whose O lie further apart, and any hop that was guessed to be low. It tried those that were likely to lower the way across, in up to six rounds. The long-range barrier is the top of the lowest way that was found from a site to its own periodic image, over the cell's lowest site, without the zero-point energy. The diffusivity D is that of one defect in equilibrium on the whole periodic network, as the mean of three axes. The search aims at the lowest way in any direction, so D is often that of one channel, which repeats from cell to cell. Rates are from harmonic transition-state theory with quantum modes and no thermal expansion, times Skodje and Truhlar's tunnelling factor for a parabolic barrier. A prefactor is one saddle's rate divided by exp(−barrier/kT), so it includes the zero-point energy, which the barrier leaves out. Every method's rate has r²SCAN's prefactor, in which any other mode within 15 cm⁻¹ of zero counts as 15. The modes are the whole cell's, at the search's settings. A site's share of the time includes its vibrations' free energy, and a rate from the lowest site counts only for that site's share. Only the sites and saddles that matter most were converged at 540 eV, and have their own hybrids and modes. The rest keep the search's energies, moved as those moved on average, though a hybrid can reorder them by a few tenths of an eV. A step's free energy is never taken as lower than that of either end. Where unconverged minima more than halved D in that way, the weightiest were converged too. A missed hop would make D too low, and a missed deeper site too high. A real film also has rarer and deeper sites than one cell, and other defects that trap, so fewer defects should move more slowly there. A formation energy has the Fermi level at the same method's conduction edge, with the atoms at rest, counts O from ½O₂ and H from ½H₂, and has Kumagai and Oba's correction for a charge's images, as the mean over the cell's converged structures at that charge. The level is the Fermi level at which the lowest forms that were found at the two charges tie, wherever they lie in the cell. It's counted from that edge, so one in the gap is negative. D at the edge is for the Fermi level at the conduction edge, if the proton freely becomes the cell's lowest hydride or, where that was searched, its lowest hydroxyl beside two trapped electrons, which are assumed not to move. It counts H's own three modes in each. A hydride can in fact hop, which may raise it by several decades where the (+1/−1) level is in the gap, while a lower form at −1 would lower it. A metal counts as bonded to O and to H within 2.65 and 2.45 Å for In and 2.15 and 1.95 Å for Si. A bond to O is broken or made if it passes that by 0.15 Å on both sides.", "film's_making": "The film is modelled by 6 cubic and periodic cells of 155 atoms, with no surface and no hydrogen of their own. They're fully oxidised (In at +3, Si at +4), so no cation dopes them, and they have no carriers. A learned potential cooled each from a melt, at 30 K/ps from 1,900 to 700 K, at no pressure. Its cations began mixed at random, and cells so small can't show whether they would separate. r²SCAN relaxed the cells to zero pressure, though a cube keeps a shear stress, mostly of 1 to 2 GPa, and aged them: it put a vacancy (neutral, and +2) or a proton at each O, or a hydride beside each metal atom, relaxed, undid that and relaxed again, and kept forms that were over 0.04 eV lower with no O–O or metal–metal bond. A wider search can still find lower ones. A sputtered or ALD film isn't made so, and its structure may differ.", "known_errors": "The following tests are of the same methods in amorphous In–Ga–Zn oxides, and not in this film. In six cells of different compositions, r²SCAN's search went on with more starts at every O and about 70% more hops, but within its limits on which minima it pairs. That moved the barrier by at most 0.04 eV (3%), and D at 300 °C by at most 0.4 of a decade. An anneal by a learned potential, of 32 ps at up to 900 K, then led to a deeper site in two, by 0.12 and 0.18 eV (9 and 15% of the barrier, and about a decade in D), or in all six, by up to 0.5, if changes that span the cell count. In 14 cells the lowest site and the two weightiest saddles were converged again in a cell eight times as large, in r²SCAN at the lower cutoff and with no new search. The heights of 27 saddles moved by 0.12 eV (root mean square; 9% of the mean barrier), and by up to 0.3, while 1 didn't converge. None of those cells was of lowered density. Some of a site's depth in a hybrid may be a gain of the film's that r²SCAN lacks. The remaining tests were of single hops in such films. At the full cutoff and with opposite finite differences, 12 hops' r²SCAN prefactors moved by 0.08 of a decade (root mean square; 20%), but the harmonic approximation itself wasn't tested. At the same structures, 31 r²SCAN barriers differed in VASP by 0.05 eV (root mean square; 6%). Against the RPA at the same structures, 36 barriers of defects with H were on average 12% lower in r²SCAN, and 7 to 8% in HSE06 and DD-PBE0, while HISS's scattered by 12%. For 24 of bare vacancies, the root mean square difference was 5% in HSE06 and DD-PBE0, 10% in r²SCAN and 14% in HISS.", "lab_check": "Nothing that this method gives for defects in this film has been checked against measurements. Against six measured amorphous oxides with Sn or Mg, HSE06's gaps were on average 31% too narrow, and HISS's and DD-PBE0's 12 and 15% off (root mean squares). What follows is of the same method in oxides of In, Ga and Zn alone. For H⁺ in crystalline In₂O₃, HSE06's diffusivity at 450 °C was 6 times the measured one, within our bar of 30 times, but its activation energy was 44% (0.21 eV) too high, which misses our bar of 25%. In amorphous InGaZnO₄, HSE06's diffusivity (a geometric mean of eight cells) was off from four measured ones by a factor of 12 (from the logarithms' root mean square), within the bar of 30, being about 12 times too low at 100 °C and 19 times too high at 400. Its activation energy was 54% (0.44 eV) over the slope through those four, which misses the bar of 25%, and the other methods' were 46 to 68% over. The search was widened after the first comparison, in which HSE06 had a factor of 14 and 61%. The four are from one study, by way of a later paper's figure, of films rich in H whose ratio we took to be 1:1:1, and don't lie on one line: deuterium's slope up to 200 °C is 0.89 eV, and H's from 300 °C is 1.29. In crystalline ZnO, where we set no bar as measured slopes disagree, HSE06's diffusivity at 300 °C was about 85 times two measured ones, which traps may lower. Models of films' anneals and transistors' drift that were built on like calculations have missed their tests against measurements.", "cell": {"name": "cell 6", "atoms": "In50 Si10 O95", "side_Å": 12.62, "film's_density_g/cm³": 6.14, "defects_per_cm³": "5e+20"}, "search": "426 relaxations and 364 tried hops (4 of them in the last stage) gave 299 minima and 263 saddles that were kept. Of those, 7 sites and 12 tops were converged at 540 eV and kept, which in r²SCAN at 300 °C have 98% of the defect's time and 81% of the resistance. The main ones are given.", "lowest_sites": [{"site": "O 114 (In3)", "hydrogen": [{"nearest_O_Å": 0.994, "next_O_Å": 1.74, "between_those_O_Å": 2.73, "nearest_O's_metals": "In at 2.12 Å (5 O), In at 2.17 Å (6 O)", "Bader_charge_e": 0.62}], "film's_change": {"furthest_move": "O by 0.94 Å", "move_over_0.5_Å": "2 O and 1 In", "bonds_broken": "3 In–O", "bonds_made": "2 In–O"}, "over_the_lowest_eV": {"r²SCAN": 0.0, "HSE06": 0.0, "DD-PBE0": 0.0, "HISS": 0.0, "HSE06, relaxed": 0.0}, "share_of_the_defect's_time_in_r²SCAN": {"100 °C": "80%", "400 °C": "61%"}}, {"site": "O 114 (In3)", "hydrogen": [{"nearest_O_Å": 0.995, "next_O_Å": 1.75, "between_those_O_Å": 2.75, "nearest_O's_metals": "In at 2.10 Å (5 O), In at 2.23 Å (6 O)", "Bader_charge_e": 0.61}], "film's_change": {"furthest_move": "In by 0.57 Å", "move_over_0.5_Å": "1 In", "bonds_broken": "2 In–O", "bonds_made": "1 In–O"}, "over_the_lowest_eV": {"r²SCAN": 0.05, "HSE06": 0.08, "DD-PBE0": 0.08, "HISS": 0.12, "HSE06, relaxed": 0.11}, "share_of_the_defect's_time_in_r²SCAN": {"100 °C": "16%", "400 °C": "23%"}}, {"site": "O 109 (In3)", "hydrogen": [{"nearest_O_Å": 0.972, "next_O_Å": 1.89, "between_those_O_Å": 2.82, "nearest_O's_metals": "In at 2.05 Å (5 O), In at 2.14 Å (6 O)", "Bader_charge_e": 0.61}], "film's_change": {"furthest_move": "O by 1.02 Å", "move_over_0.5_Å": "4 O and 1 In", "bonds_broken": "6 In–O", "bonds_made": "2 In–O"}, "over_the_lowest_eV": {"r²SCAN": 0.19, "HSE06": 0.12, "DD-PBE0": 0.1, "HISS": 0.0, "HSE06, relaxed": 0.13}, "share_of_the_defect's_time_in_r²SCAN": {"100 °C": "0%", "400 °C": "2%"}}], "lowest_way_across_in_r²SCAN": {"steps": 23, "sites": "O 61 (In2Si), O 87 (In2Si), O 68 (In3), O 61 (In2Si), O 82 (In3), O 75 (In2Si), O 80 (In4), O 153 (In3), O 60 (In2Si), O 65 (In4), O 114 (In3), O 115 (In3), O 111 (In4), O 76 (In3), O 61 (In2Si)"}, "limiting_steps": [{"step": "the proton moves to another O", "top": "a saddle", "sites": ["In4", "In4"], "H_moves_Å": 1.26, "film's_change": {"furthest_move": "O by 0.74 Å", "move_over_0.5_Å": "4 O and 1 In", "bonds_broken": "4 In–O", "bonds_made": "4 In–O"}, "hydrogen": [{"nearest_O_Å": 1.233, "next_O_Å": 1.25, "between_those_O_Å": 2.41, "nearest_O's_metals": "In at 2.11 Å (5 O), In at 2.18 Å (5 O), In at 2.23 Å (6 O)", "Bader_charge_e": 0.6}], "atoms_within_3.5_Å_of_the_moving_H_xyz": "H 0.00 0.00 0.00; O 0.80 0.75 0.57; O -0.55 -0.48 -1.01; In 1.28 0.74 -1.62; O 0.33 -2.40 1.01; In -0.25 2.58 0.60; O 2.45 -0.93 -0.87; In -1.14 -2.48 -0.55; In -1.97 0.94 -1.73; O -0.29 2.24 -1.67; In 2.37 -0.48 1.44; O -2.20 1.80 0.25; O -2.98 -1.47 0.41; O -1.81 0.54 2.84", "imaginary_wavenumber_cm⁻¹": 1106, "over_the_lowest_site_eV": {"r²SCAN": 1.75, "HSE06": 1.87, "DD-PBE0": 1.91, "HISS": 2.09, "HSE06, relaxed": 1.87}, "prefactor_from_r²SCAN's_lowest_site_THz": {"100 °C": 12000.0, "200 °C": 4100.0, "300 °C": 2200.0, "400 °C": 1500.0}, "share_of_the_network's_resistance_in_r²SCAN": {"100 °C": "55%", "400 °C": "25%"}}, {"step": "the proton moves to another O, with its O–H bond whole at the top", "top": "a saddle", "sites": ["In2Si", "In4"], "H_moves_Å": 2.11, "film's_change": {"furthest_move": "In by 0.44 Å", "bonds_broken": "1 In–O"}, "hydrogen": [{"nearest_O_Å": 0.978, "next_O_Å": 1.78, "between_those_O_Å": 2.56, "nearest_O's_metals": "Si at 1.64 Å (4 O), In at 2.13 Å (5 O)", "Bader_charge_e": 0.64}], "atoms_within_3.5_Å_of_the_moving_H_xyz": "H 0.00 0.00 0.00; O 0.81 -0.54 0.05; O -0.55 1.50 0.80; In -0.62 1.97 -1.24; In 1.26 0.00 2.06; Si 1.70 -1.36 -1.05; O -1.00 -2.32 -0.16; O 1.48 1.64 -1.67; O -1.49 0.48 -2.37; O -0.33 -1.41 2.54; O 1.25 -1.23 -2.57; In -2.74 1.14 1.00; O 2.26 1.71 1.33; O -3.07 -0.71 -0.04; In -2.08 -1.50 -1.95; O 3.18 -0.85 -0.65; O 1.50 -2.95 -0.65; In -2.31 -2.05 1.46", "imaginary_wavenumber_cm⁻¹": 300, "over_the_lowest_site_eV": {"r²SCAN": 1.58, "HSE06": 1.6, "DD-PBE0": 1.61, "HISS": 1.64, "HSE06, relaxed": 1.62}, "prefactor_from_r²SCAN's_lowest_site_THz": {"100 °C": 44.0, "200 °C": 40.0, "300 °C": 39.0, "400 °C": 38.0}, "share_of_the_network's_resistance_in_r²SCAN": {"100 °C": "20%", "400 °C": "6%"}}, {"step": "the proton moves to another O", "top": "a saddle", "sites": ["In3", "In2Si"], "H_moves_Å": 1.61, "film's_change": {"furthest_move": "O by 0.29 Å"}, "hydrogen": [{"nearest_O_Å": 1.179, "next_O_Å": 1.4, "between_those_O_Å": 2.54, "nearest_O's_metals": "Si at 1.73 Å (4 O), In at 2.24 Å (6 O), In at 2.43 Å (6 O)", "Bader_charge_e": 0.63}], "atoms_within_3.5_Å_of_the_moving_H_xyz": "H 0.00 0.00 0.00; O 0.68 0.41 0.87; O -1.09 -0.10 -0.87; O 1.37 0.53 -1.84; In -1.52 1.04 1.71; In 1.08 2.35 -0.17; O -0.98 2.55 0.20; Si 1.98 0.06 1.95; O 1.54 -2.42 0.04; In -0.32 -0.12 -2.89; In -2.67 -1.61 -0.55; O -2.85 -0.70 1.38; In 0.32 -2.91 1.61; O 1.63 -1.36 2.66; O -1.09 -3.23 -0.11; In -2.74 1.75 -1.03; O -0.81 -0.04 3.40", "imaginary_wavenumber_cm⁻¹": 1201, "over_the_lowest_site_eV": {"r²SCAN": 1.66, "HSE06": 1.8, "DD-PBE0": 1.83, "HISS": 2.0, "HSE06, relaxed": 1.82}, "prefactor_from_r²SCAN's_lowest_site_THz": {"100 °C": 7600.0, "200 °C": 2000.0, "300 °C": 980.0, "400 °C": 620.0}, "share_of_the_network's_resistance_in_r²SCAN": {"100 °C": "5%", "400 °C": "12%"}}, {"step": "the proton moves to another O", "top": "a saddle", "sites": ["In3", "In2Si"], "H_moves_Å": 1.52, "film's_change": {"furthest_move": "O by 0.51 Å", "move_over_0.5_Å": "1 O", "bonds_broken": "2 In–O"}, "hydrogen": [{"nearest_O_Å": 1.179, "next_O_Å": 1.35, "between_those_O_Å": 2.4, "nearest_O's_metals": "Si at 1.66 Å (4 O), In at 2.17 Å (6 O)", "Bader_charge_e": 0.63}], "atoms_within_3.5_Å_of_the_moving_H_xyz": "H 0.00 0.00 0.00; O 0.99 0.07 -0.64; O -1.34 -0.03 -0.08; In -0.62 -0.15 -2.08; O 0.64 0.66 2.12; Si 2.60 0.45 -0.78; In 0.93 2.43 0.94; O 1.38 -2.46 1.08; O -1.15 2.59 1.14; In -1.53 0.99 2.62; O 2.77 1.70 0.28; In -2.86 -1.61 0.40; In 0.57 -3.26 -0.63; O -0.83 -2.51 -2.12; In -2.92 1.73 -0.05", "imaginary_wavenumber_cm⁻¹": 1266, "over_the_lowest_site_eV": {"r²SCAN": 1.62, "HSE06": 1.69, "DD-PBE0": 1.71, "HISS": 1.81, "HSE06, relaxed": 1.71}, "prefactor_from_r²SCAN's_lowest_site_THz": {"100 °C": 1400.0, "200 °C": 370.0, "300 °C": 190.0, "400 °C": 120.0}, "share_of_the_network's_resistance_in_r²SCAN": {"100 °C": "3%", "400 °C": "5%"}, "sets_the_barrier_in": ["r²SCAN", "HSE06", "DD-PBE0", "HISS", "HSE06, relaxed"]}], "long-range_barrier_eV": {"r²SCAN": 1.62, "HSE06": 1.69, "DD-PBE0": 1.71, "HISS": 1.81, "HSE06, relaxed": 1.71}, "its_range_across_methods": {"eV": 0.19, "percent_of_their_mean": 11}, "that_barrier_plus_the_lowest_site's_formation_energy_eV": {"r²SCAN": 0.02, "HSE06": 0.15, "DD-PBE0": 0.54, "HISS": 0.52, "HSE06, relaxed": 0.18}, "level_(+1/−1)_between_the_lowest_forms,_with_H⁻_alone_at_−1,_from_the_conduction_edge_eV": {"r²SCAN": 1.24, "HSE06": 1.12, "DD-PBE0": 0.73, "HISS": 0.76, "HSE06, relaxed": 1.09}, "that_level_with_the_lower_of_H⁻_and_a_hydroxyl_beside_two_trapped_electrons_eV": {"r²SCAN": 0.72, "HSE06": 0.55, "DD-PBE0": 0.17, "HISS": 0.26, "HSE06, relaxed": 0.52}, "methods_agree_on_that_one's_sign": true, "diffusivity": {"100 °C": {"log10_of_D_in_cm²/s": {"r²SCAN": -21.8, "HSE06": -22.5, "DD-PBE0": -22.7, "HISS": -23.9, "HSE06, relaxed": -22.7}, "range_in_decades": 2.2, "log10_of_D_at_the_edge": "the same", "proton's_over_deuteron's_in_r²SCAN": 3.0}, "200 °C": {"log10_of_D_in_cm²/s": {"r²SCAN": -17.4, "HSE06": -18.1, "DD-PBE0": -18.3, "HISS": -19.4, "HSE06, relaxed": -18.2}, "range_in_decades": 2.0, "log10_of_D_at_the_edge": "the same", "proton's_over_deuteron's_in_r²SCAN": 2.4}, "300 °C": {"log10_of_D_in_cm²/s": {"r²SCAN": -14.6, "HSE06": -15.2, "DD-PBE0": -15.4, "HISS": -16.3, "HSE06, relaxed": -15.3}, "range_in_decades": 1.8, "log10_of_D_at_the_edge": "the same", "proton's_over_deuteron's_in_r²SCAN": 2.0}, "400 °C": {"log10_of_D_in_cm²/s": {"r²SCAN": -12.6, "HSE06": -13.1, "DD-PBE0": -13.3, "HISS": -14.1, "HSE06, relaxed": -13.2}, "range_in_decades": 1.5, "log10_of_D_at_the_edge": "the same", "proton's_over_deuteron's_in_r²SCAN": 1.8}}, "Arrhenius_fit_of_D": {"activation_energy_eV": {"r²SCAN": 1.53, "HSE06": 1.55, "DD-PBE0": 1.56, "HISS": 1.63, "HSE06, relaxed": 1.58}, "log10_of_D0_in_cm²/s": {"r²SCAN": -1.2, "HSE06": -1.5, "DD-PBE0": -1.6, "HISS": -2.0, "HSE06, relaxed": -1.4}}, "notes": ["The defect was undone at 52 minima of charge +1, and the film gained under 0.05 eV at each."], "run_times": ["rough r²SCAN relaxations of a search, in our DFT code, 58 runs (155 atoms): 40 to 463 s each on 4 vCPUs (AMD EPYC, Intel Xeon).", "rough r²SCAN searches for saddles, from guesses or nudged elastic bands, with their descents, in our DFT code, 361 runs (156 atoms): 86 to 4,474 s each on 4 vCPUs (AMD EPYC, Intel Xeon).", "r²SCAN relaxation and single point, in our DFT code, 7 runs (156 atoms): 167 to 722 s each on 8 vCPUs (AMD EPYC, Intel Xeon).", "single points in HSE06, DD-PBE0, HISS, with the search for lower states, in our DFT code, 19 runs (156 atoms): 35 to 92 s each on one H100.", "HSE06 relaxation and single point, in our DFT code, 7 runs (156 atoms): 22 to 54 s each on one H100.", "the whole cell's rough r²SCAN force constants, by finite differences, in our DFT code, 19 runs (156 atoms): 102 to 197 s each on one H100.", "r²SCAN saddle search and single point, in our DFT code, 12 runs (156 atoms): 175 to 985 s each on 8 vCPUs (AMD EPYC, Intel Xeon).", "HSE06 saddle search and single point, in our DFT code, 12 runs (156 atoms): 26 to 58 s each on one H100.", "the molecule H₂ in each method, in our DFT code (2 atoms): 158 s on 8 vCPUs (AMD EPYC)."]}